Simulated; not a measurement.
{"formula": "CuC4N2H4Cl2", "space_group": "C2/m", "property": "one free layer's structure and bands, and the energy to peel it off the crystal", "method": {"name": "r²SCAN+rVV10, with HSE06 for the gap that is marked so", "program": "dft", "known_error": "Layers with moments or a Hubbard U are all but untested against measurement, and in our tests of r²SCAN+rVV10 on others its exfoliation energies lay within the wide scatter of measurements for three crystals and 35% under the one measurement for a fourth, the gaps of 11 monolayers were on average a fifth narrower than tunnelling spectra give on a substrate (which itself narrows them), and the ionisation energies of three dichalcogenides were within 0.15 eV of the usual values on a substrate, so that with the narrow gaps their affinities came out 0.4 to 0.6 eV too large, while wide-gap BN's ionisation energy was 1.5 eV too small. Those tests were all without HSE06."}, "notes": ["The gap is called direct or indirect in the zone of the layer's magnetic cell.", "Here k is in the reciprocal vectors of the layer's cell.", "The layer's values leave out spin–orbit coupling.", "The free layer keeps the order of spins that it has within the crystal, and no other was tried.", "The shortest contact between the crystal's layers is H–H.", "The layer was relaxed with about 14 Å of vacuum between its images, keeping its symmetry, and wasn't tested for distortions or unstable vibrations. Its cell is converged to about 0.3% by its stress, with any steps made between relaxations in fixed cells.", "The space group and the ground state are the bulk crystal's, as are the sizes of the errors in the later notes, though their warnings about the method hold for the layer too.", "The remaining notes are on the crystal's structure and ground state.", "r²SCAN binds monovalent Cu in halides too weakly against divalent Cu and the metal, by 0.3 to 0.5 eV for each Cu atom in our tests against measurement. So it makes the real CuCl, CuBr and CuI unstable, and halides with less Cu too stable.", "Without a U, the gap in r²SCAN+rVV10 of a compound with moments on an open d shell can be several times too narrow.", "r²SCAN+rVV10 can choose the wrong magnetic order, or give one to a crystal that really has none."], "caution": "Some of these results are doubtful; see the notes after them.", "values": {"exfoliation_energy_meV_per_Å2": 21.5, "exfoliation_energy_meV_per_atom": 41, "layer_band_gap_eV": 1.42, "layer_gap_is_direct": null, "layer_least_direct_gap_eV": 1.45, "layer_least_direct_gap_at": "k = (0, 0.5)", "layer_band_gap_hse06_eV": 3.03, "layer_ionisation_energy_eV": 5.99, "layer_electron_affinity_eV": 4.57, "layer_magnetic_order": "antiferromagnetic", "layer_thickness_between_outermost_nuclei_Å": 4.03, "layer_strain_when_freed_percent": {"least": -0.3, "greatest": 0.6}, "layer_spacing_in_the_crystal_Å": 5.88, "shortest_contact_between_layers_Å": 2.26}, "structure": {"free_layer": {"layer_group_in_its_standard_setting": "p2/m11", "cell": {"a": 7.35, "b": 7.696, "gamma": 118.52}, "columns": ["element", "x", "y", "height_Å", "moment_within_its_sphere_μB"], "atoms": [["Cu", 0.0, 0.0, 0.0, 0.61], ["Cu", 0.5, 0.0, 0.0, -0.61], ["C", 0.1651, 0.3975, -1.12, 0.0], ["C", 0.2676, 0.6025, -1.12, 0.0], ["C", 0.6651, 0.3975, -1.12, 0.0], ["C", 0.7676, 0.6025, -1.12, 0.0], ["C", 0.2324, 0.3975, 1.12, 0.0], ["C", 0.3349, 0.6025, 1.12, 0.0], ["C", 0.7324, 0.3975, 1.12, 0.0], ["C", 0.8349, 0.6025, 1.12, 0.0], ["N", 0.1482, 0.2963, 0.0, 0.06], ["N", 0.3518, 0.7037, 0.0, -0.06], ["N", 0.6482, 0.2963, 0.0, -0.06], ["N", 0.8518, 0.7037, 0.0, 0.06], ["H", 0.0956, 0.3122, -2.013, 0.0], ["H", 0.2834, 0.6878, -2.013, 0.0], ["H", 0.5956, 0.3122, -2.013, 0.0], ["H", 0.7834, 0.6878, -2.013, 0.0], ["H", 0.2165, 0.3122, 2.013, 0.0], ["H", 0.4044, 0.6878, 2.013, 0.0], ["H", 0.7166, 0.3122, 2.013, 0.0], ["H", 0.9044, 0.6878, 2.013, 0.0], ["Cl", 0.2, 0.0, -1.758, 0.09], ["Cl", 0.7, 0.0, -1.758, -0.09], ["Cl", 0.3, 0.0, 1.758, -0.09], ["Cl", 0.8, 0.0, 1.758, 0.09]], "relaxed_in": "r²SCAN+rVV10"}, "bulk_crystal": {"cell": {"a": 11.844, "b": 6.785, "c": 3.653, "beta": 96.85}, "sites": [["Cu", "2a", 0, 0, 0], ["C", "8j", 0.0922, 0.3979, 0.9353], ["N", "4g", 0, 0.2964, 0], ["H", "8j", 0.1664, 0.316, 0.8782], ["Cl", "4i", 0.1523, 0, 0.4487]], "relaxed_in": "r²SCAN+rVV10", "starting_structure": "a measured one from the Crystallography Open Database"}}, "ground_state": {"method": "r²SCAN+rVV10", "program": "dft", "energy_above_hull_meV_per_atom": 218, "magnetic_order": "antiferromagnetic"}, "notes_on_the_results": {"notes": ["The layer's gap comes out indirect, with its valence top at Γ and its conduction bottom at k = (0, 0.5), but by under 0.1 eV, too little for the method to settle.", "In HSE06, by the DFT code, at the same positions and without spin–orbit coupling, the layer's gap is 3.03 eV. The crystal's gap in HSE06 is 3.17 eV.", "The cell given is the layer's magnetic one, with 2 times the area of its chemical cell."]}, "run_times": {"this_property": ["r²SCAN+rVV10 single point, 9 runs (26 atoms, spin-polarised): from 8 s (9 k-points, cell with vacuum) to 16 s (80 k-points) on 16 vCPUs, summing to 1.9 min.", "r²SCAN+rVV10 relaxation in a fixed cell, 5 runs (26 atoms, spin-polarised): from 15 s (16 k-points, cell with vacuum, 6 steps) to 25 s (80 k-points, 7 steps) on 16 vCPUs (AMD EPYC), summing to 94 s.", "r²SCAN+rVV10 single point with band energies, 3 runs (26 atoms, 9 k-points, spin-polarised, cell with vacuum): from 17 s (bands at 10 k-points) to 47 s (bands at 61 k-points) on 16 vCPUs (AMD EPYC), summing to 93 s.", "HSE06 single point with band energies (26 atoms, 12 k-points, bands at 2 k-points, spin-polarised, cell with vacuum): 43 s on 32 vCPUs (AMD EPYC).", "HSE06 single point with band energies (26 atoms, 3×3×3 k-mesh, bands at 4 k-points, spin-polarised): 47 s on 16 vCPUs (AMD EPYC).", "Together these used 1.9 vCPU-hours."]}}